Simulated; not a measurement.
{"formula": "ZrO", "space_group": "P-62m", "property": "pair of antisites", "of": {"defect": "O and Zr on each other's sites", "charge": 0}, "method": {"name": "r²SCAN supercell, relaxed in a fixed cell", "program": "dft", "known_error": "It wasn't checked against measurement; in seven tests a larger cell changed it by up to 0.34 eV, and may change it by more where the two atoms aren't neighbours or leave their sites."}, "notes": ["An element's sites are numbered in the order in which the structure lists them."], "caution": "The crystal's structure or ground state is in some doubt; see the notes after the results.", "values": {"energy_to_exchange_two_nearby_atoms_eV": null}, "structure": {"cell": {"a": 5.285, "c": 3.192}, "sites": [["Zr", "1a", 0, 0, 0], ["Zr", "2d", "1/3", "2/3", 0.5], ["O", "3f", 0.4057, 0, 0]], "relaxed_in": "r²SCAN", "starting_structure": "a calculated one from the Materials Cloud three-dimensional crystals database, as copied in the data set Massive Atomic Diversity"}, "ground_state": {"method": "r²SCAN", "program": "dft", "energy_above_hull_meV_per_atom": 0, "magnetic_order": "none"}, "notes_on_the_results": {"notes": ["Its energy isn't settled. The electrons or holes that it frees crowd the bands of so small a supercell, which can make its energy far too high. In a supercell of 54 atoms that repeats every 9.6 Å, the calculation gave 10.78 eV for the exchange of O–Zr2 (4.06 Å). A lone swap's energy in this crystal may be very different, so nothing here counts as a value. A learned potential (PET-OMat) gave DFT its first guess.", "The remaining notes are on the crystal's structure and ground state.", "The ground state's bands, in r²SCAN, touch or overlap only slightly, and that functional can close a real gap."]}, "run_times": {"this_property": ["The learned potential PET-OMat, relaxations of a supercell with an antisite pair, 2 runs (54 atoms): 21 s (2 defect positions) and 37 s (3 defect positions) on 16 vCPUs.", "r²SCAN relaxation in a fixed cell, 5 runs (54 atoms, 3×3×3 k-mesh): from 2.6 min (4 steps) to 15 min (17 steps) on 16 vCPUs (AMD EPYC), summing to 34 min.", "r²SCAN single point, 10 runs (54 atoms): from 1.7 min (3×3×3 k-mesh, spin-polarised) to 10 min (6×6×6 k-mesh) on 16 vCPUs, summing to 43 min.", "r²SCAN single point, 2 runs (6 atoms): 4 s (243 k-points) and 20 s (1,944 k-points) on 4 vCPUs (AMD EPYC).", "Together these used 21 vCPU-hours.", "Its runs, timed or not, include those on the perfect crystal."]}}